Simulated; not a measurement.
{"formula": "AgPtGaO4", "space_group": "Imma", "property": "surface energy and band edges", "of": {"face": "(1 1 0)", "termination": "half a plane of Ag, with 2 O at 0.91 Å beneath it as cut"}, "method": {"name": "r²SCAN on a slab, with HSE06 for the band edges that are marked so", "program": "dft", "known_error": "In our tests on ten faces, ionisation energies were on average 0.4 eV off in HSE06 and 0.8 in r²SCAN, and up to 1.1 and 1.7 too low (MgO), and seven faces' affinities 0.3 and 0.4 eV off on average, and up to 0.9 and 1.2; the surface energy is untested."}, "notes": ["The band edges are the crystal's own, and leave out the face's states in the gap.", "The cut leaves half of one plane on each side, and a face that ends in a whole plane can have very different values.", "The cut breaks 5.2 Ag–O (2.20 to 2.27 Å), 5.2 Ga–O (1.99 Å) and 5.2 Pt–O (2.05 Å) bonds per nm², for the two new faces together.", "The slab is bare and stoichiometric. A learned potential (PET-OMat) chose its cut and starting positions, from which r²SCAN relaxed it, with its middle held. A reconstruction may have been missed.", "The values leave out spin–orbit coupling.", "The remaining notes are on the crystal's structure and ground state.", "r²SCAN puts Cu's and Ag's filled d levels too high, so such a compound's gap is typically 0.8 to 1.5 eV too narrow, and can close."], "caution": "Some of these results are doubtful; see the notes after them.", "structure": {"cell": {"a": 6.01, "b": 6.388, "c": 8.816}, "sites": [["Ag", "4e", 0, 0.25, 0.6455], ["Pt", "4a", 0, 0, 0], ["Ga", "4c", 0.25, 0.25, 0.25], ["O", "8h", 0, 0.0474, 0.2292], ["O", "8i", 0.2114, 0.25, 0.0204]], "relaxed_in": "r²SCAN", "starting_structure": "a calculated one from the Alexandria database", "slab": {"atoms": 140, "thickness_A": 21.9, "surface_cell": {"a": 8.77, "b": 8.82, "gamma": 90.0}}}, "values": {"surface_energy_J_per_m2": 1.17, "ionisation_energy_eV": 5.42, "electron_affinity_eV": 4.36, "ionisation_energy_hse06_eV": 6.0, "electron_affinity_hse06_eV": 3.84, "gap_at_face_eV": 0.6, "empty_surface_states_below_conduction_bottom_eV": 0.47, "tensile_surface_stress_averaged_over_directions_N_per_m": 0.9, "outer_atoms_move_out_from_slab_middle_A": {"Ag": -0.34}}, "ground_state": {"method": "r²SCAN", "program": "dft", "energy_above_hull_meV_per_atom": 46, "magnetic_order": "none"}, "notes_on_the_results": {"notes": ["Another cut of this face, which the learned potential puts about as low or lower, wasn't calculated to the end or failed a check."]}, "run_times": {"this_property": ["The learned potential PET-OMat, first guess at the structure, which DFT may not use (14 atoms): 9 s on 4 vCPUs (Intel Xeon).", "The learned potential PET-OMat, screening and relaxations of candidate slabs, 3 runs (at most 128 atoms): from 2.7 min (1 face) to 14 min (12 faces) on 16 vCPUs, summing to 21 min.", "r²SCAN single point, 23 runs: from 16 s (84 atoms, 4 k-points, cell with vacuum) to 17 min (140 atoms, 54 k-points, cell with vacuum) on 16 vCPUs, summing to 54 min.", "r²SCAN single point, 6 runs: from 14 s (14 atoms, 80 k-points) to 52 s (28 atoms, 48 k-points) on 4 vCPUs (Intel Xeon), summing to 3.0 min.", "r²SCAN relaxation in a fixed cell, 10 runs (cell with vacuum): from 16 s (42 atoms, 9 k-points, 5 steps) to 6.5 min (140 atoms, 24 k-points, 4 steps) on 16 vCPUs, summing to 18 min.", "r²SCAN single point with band energies, 4 runs (cell with vacuum): from 1.8 min (70 atoms, 81 k-points, bands at 13 k-points) to 8.1 min (140 atoms, 16 k-points, bands at 16 k-points) on 16 vCPUs, summing to 19 min.", "r²SCAN single point with band energies, 2 runs (14 atoms, bands at 1 k-point): 12 s (48 k-points) and 18 s (108 k-points) on 4 vCPUs (Intel Xeon).", "HSE06 single point with band energies (14 atoms, 108 k-points, bands at 6 k-points): 28 s on 16 vCPUs (AMD EPYC).", "HSE06 single point, 4 runs (cell with vacuum): from 2.2 min (84 atoms, 2 k-points) to 10 min (84 atoms, 8 k-points) on 16 vCPUs (Intel Xeon), summing to 20 min.", "Together these used 36 vCPU-hours.", "These runs were for 7 cuts of its faces together."]}}